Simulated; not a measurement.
{"defect": "a vacancy of N", "passivant": "F", "place": "1.0 Å into the Al₀.₂₅Ga₀.₇₅N from interface 1, the Ga face, (0001), of GaN under Al₀.₂₅Ga₀.₇₅N", "stack": "Al₀.₂₅Ga₀.₇₅N on GaN(0001)", "series": ["the passivants of one N vacancy (at N161, a vacancy of N) in a stack of Al₀.₂₅Ga₀.₇₅N on GaN(0001), by the passivant"], "model": "The clean cell has 320 atoms and is 12.7 × 11.0 Å in the plane. It repeats 13 Å of GaN and 13 Å of Al₀.₂₅Ga₀.₇₅N, with no vacuum. The cell is a coherent (0001) superlattice of 13 Å of GaN and 13 Å of Al₀.₂₅Ga₀.₇₅N, with GaN's r²SCAN lattice constant in the plane (a = 3.184 Å). The Al₀.₂₅Ga₀.₇₅N is stretched by 0.7%. An alloy is ordered, so that each site's four neighbours have their sublattice's mean composition, and its band edges differ somewhat from a random one's. The stack has no carriers to screen its interfaces' polarisation charges, so each layer has a field, and there is no electron gas. It was built from the ideal lattices, and r²SCAN relaxed its atoms and its period.", "method": "Plane-wave PAW DFT in our DFT code, with waves that fade out about a cutoff of 510 eV and end at 561, the one k-point (¼, ¼, ¼) and 0.01 eV of Gaussian smearing. The meta-GGA r²SCAN and the screened hybrid HSE06 each relaxed all the atoms, at a fixed lattice. The learned potential PET-MAD, which knows no charge, relaxed 86 starts of the bare defect and 52 with the passivant, and proposed their forms. Rough neutral single points, and then the relaxed states' orbitals, suggested which charges could be stable with the Fermi level between about -0.2 and 3.5 eV on HSE06's scale below. No charge past ±4 was tried, nor past ±2 in a cell that differs from the clean one only by an O atom or an added H. r²SCAN relaxed the likeliest forms, and any that were built by rule, with the charge +3, +2, +1, 0, −1, −2, −3 or −4 when bare and +2, +1 or 0 with the passivant. In each charge that the bare defect or the passivated one held, it also relaxed any new form among the lowest two that another learned potential found from those forms and 32 or more distortions. For the bare and the passivated defect that search had two rounds, whose starts and forms are counted together, repeats included. The second had more and other distortions, and handed up to twice as many forms to r²SCAN. HSE06 relaxed the lowest of them, and further starts. Each charge's lowest state was then solved again with a free spin and a search for lower electronic states. A charge counts only if it stays at the defect, and its periodic images are removed by this study's own solution of Komsa and Pasquarello's model for layered dielectrics. The single points are only of the charges that HSE06 holds. So small a cell can't show a shallow level. A layer's band edges are calculated apart, in the same functional on a k-mesh, and lined up by the potential at its inner atoms. They are the bulk material's, and lack a thin layer's confinement, though a monolayer's are those of the lone sheet. A crystal's have r²SCAN's shift from spin–orbit coupling, which nothing else has, and a glass's lie in the tails of its bands. No energy has vibrations or temperature.", "known_errors": "Against 10 measured activation energies of H₂'s reaction with dangling bonds and of the H's loss, with zero-point terms, HSE06 was 0.35 eV off on average (16% of their size). That missed our marks, but beat predicting no change between like cases. The others' mean misses were: HISS 0.36 eV (17%), r²SCAN 0.39 eV (18%). At the Si and Ge of a channel, its barriers counted from H₂ in the gas were on average 0.33 eV too low (21%), and its energies to free an H atom 0.48 eV too high (18%). Some of the measured barriers count from H₂ dissolved in the oxide, which could move that first error by 0.1 eV (6%) either way. Those are all in Si, SiGe, SiC or SiO₂, and no other material's, passivant's or step's energy was checked. r²SCAN's anharmonic X–H stretches were on average 2.6% from 12 measured ones, some of them on free surfaces. That failed our check, as it did no better between like cases than predicting no change. Against 10 measured levels of dangling bonds at Si and SiC under SiO₂, HSE06 was 0.58 eV off on average (28% of the gap). That failed our check, as it did no better between like cases than predicting no change. On Si its +1/0 levels were on average 0.31 eV too low (28%), and its 0/−1 levels 0.13 eV too high (12%). On SiC those of a C adatom over a second-layer C, which may not be the measured centre, were 2.01 eV too high (62%). Against 46 measured levels of main-group defects in bulk crystals, placed in the middle of such stacks' channels, HSE06 gave a value for 43, and was 0.13 eV off on average (7% of the gap). That missed our marks, but beat predicting no change between like cases. Against 24 measured levels of transition metals placed likewise, HSE06 was 0.18 eV off on average (13% of the gap). That passed our check. Against 7 measured valence offsets of heterojunctions, HSE06 was 0.12 eV off on average (23% of their size). That missed our marks, but beat predicting no change between like cases. HSE06's isotropic hyperfine couplings were a median of 22% from 9 measured ones. That missed our marks, but beat predicting no change between like cases. A 4×4 k-mesh moved r²SCAN's formation energies of seven defects by up to 0.03 eV (about 1%) in a stack on Si that is 12 Å wide, and a Si vacancy's by 0.18 eV (about 5%) in one of 11 Å. The search for forms had one round unless the method says two, and it can miss a lower one, above all in a glass. After one round, a harder search put some charge over 0.1 eV lower in r²SCAN in 18 of 70 random defects, by 0.55 eV on average (19% of those formation energies) and up to 1.3. After two, a third round did so in 8 of 50 others, by 0.47 eV on average (23% of those formation energies) and up to 1.0. A state with fewer than two unpaired electrons had our DFT code's light search for lower electronic states, and its standard one lowered none of 180 such states. In 139 defects, VASP's r²SCAN levels on the same structures differed by 0.02 eV on average (0.8% of the first layer's HSE06 gap). In 73 cases drawn at random, a wider search from another seed found a passivated form over 0.1 eV lower in r²SCAN for 21, by up to 3.44 eV (74% of its binding energy). In 69 cases, VASP's r²SCAN binding energy on the same structures differed by 0.03 eV on average (0.5%).", "notes": ["The lone interstitial: In HSE06's charge −1 it brings the new bonds Al210–F321, Ga214–F321 and Ga218–F321. Charge +3 and +2 is lower in part of the gap, with holes in a new bond between two of the stack's anions beside the F."], "conventions": "Edges, levels and orbitals count from each functional's own valence edge of GaN, where that layer comes nearest to the bare defect, though a lone interstitial inside that layer counts from the edge at its own place. A built-in field makes that edge vary with depth, which moves any energy that changes the charge. A binding energy is what it takes to remove the passivant, and a reaction energy is negative where passivation gives energy off. An energy at an edge or at mid-gap has the Fermi level there in GaN, and each defect in its lowest held charge. Atoms keep their numbers in the clean stack, added ones follow those, and z runs across the layers. Each near atom is at its periodic image nearest the defect, so a bond may cross the cell's edge. An IAO charge is an atom's charge in our DFT code's intrinsic atomic orbitals.", "band_edges_eV": {"HSE06": {"GaN": {"valence": 0.0, "conduction": 3.21}, "Al₀.₂₅Ga₀.₇₅N": {"valence": -0.21, "conduction": 3.51}}, "HISS": {"GaN": {"valence": 0.0, "conduction": 4.06}, "Al₀.₂₅Ga₀.₇₅N": {"valence": -0.23, "conduction": 4.36}}, "TASK": {"GaN": {"valence": 0.0, "conduction": 3.11}, "Al₀.₂₅Ga₀.₇₅N": {"valence": -0.21, "conduction": 3.46}}, "r²SCAN": {"GaN": {"valence": 0.0, "conduction": 2.36}, "Al₀.₂₅Ga₀.₇₅N": {"valence": -0.2, "conduction": 2.69}}, "G₀W₀ from HSE06, in the bulk crystal, on HSE06's scale, with no like correction to the defect's levels": {"known_error": "G₀W₀'s edges aren't shown to be better than the hybrids'. It has no vertex terms or vibrations, its gap of Si is 1.41 eV, or 26% over the 1.12 measured at room temperature, and a start from r²SCAN made seven crystals' gaps 6 to 15% narrower.", "GaN": {"valence": -0.8, "conduction": 3.11}, "Al₀.₂₅Ga₀.₇₅N": {"valence": -1.04, "conduction": 3.44}}}, "binding_energy_eV": {"against a free F atom": {"with both in charge +2": {"HSE06": 6.19, "HISS": 6.48, "r²SCAN": 6.45}, "with both in charge +1": {"HSE06": 3.66, "HISS": 3.92, "r²SCAN": 4.0}, "with both in charge 0": {"HSE06": 4.27, "HISS": 4.56, "r²SCAN": 4.5}, "at the valence edge": {"HSE06": 5.68, "HISS": 5.54, "r²SCAN": 6.35}, "at mid-gap": {"HSE06": 5.01, "HISS": 5.33, "r²SCAN": 5.17}, "at the conduction edge": {"HSE06": 4.26, "HISS": 4.21, "r²SCAN": 4.39}}, "against interstitial F, as found at one place 4.5 Å into the Al₀.₂₅Ga₀.₇₅N": {"at the valence edge, with that as the fluoride ion": {"HSE06": 6.8, "r²SCAN": 6.56}, "at mid-gap, with that as the fluoride ion": {"HSE06": 4.53, "r²SCAN": 4.2}, "at the conduction edge, with that as the fluoride ion": {"HSE06": 2.17, "r²SCAN": 2.24}, "at the valence edge, with that in its lowest charge, which in HSE06 is +3": {"HSE06": 3.33, "r²SCAN": 5.42}}}, "reaction_energy_at_mid-gap_eV": {"exchanging atoms with F₂ molecules": {"HSE06": -4.24, "HISS": -4.68, "r²SCAN": -4.31}, "from HF, giving off 1/2 H₂": {"HSE06": -1.33, "HISS": -1.64, "r²SCAN": -1.5}}, "effect on the gap of GaN": {"bare, it has a deep level in the gap; with the passivant, it has a deep level in the gap": ["HSE06", "HISS", "TASK"], "bare, it has the charge +1 across the gap, as a fixed charge or an ionised donor; with the passivant, it has a deep level in the gap": ["r²SCAN"]}, "lowest_held_charges_as_the_Fermi_level_rises_through_that_gap": {"bare": {"HSE06": ["+3", "+1", "0", "−1"], "HISS": ["+3", "+1", "0", "−1"], "TASK": ["+1", "0", "−1"], "r²SCAN": ["+1"]}, "passivated": {"HSE06": ["+2", "0"], "HISS": ["+2", "0"], "TASK": ["+2", "0"], "r²SCAN": ["+2", "0"]}}, "charge_transition_levels_eV": {"bare": {"+3/+2, which are never the lowest together in HSE06": {"HSE06": 0.52, "HISS": 0.94, "TASK": 0.08, "r²SCAN": -0.06}, "+3/+1": {"HSE06": 0.47, "HISS": 0.91, "TASK": 0.0, "r²SCAN": -0.08}, "+2/+1, which are never the lowest together in HSE06": {"HSE06": 0.42, "HISS": 0.87, "TASK": -0.09, "r²SCAN": -0.09}, "+1/0": {"HSE06": 3.14, "HISS": 3.65, "TASK": 2.73, "r²SCAN": 2.47}, "0/−1": {"HSE06": 3.2, "HISS": 3.7, "TASK": 2.77, "r²SCAN": 2.63}}, "passivated": {"+2/+1, which are never the lowest together in HSE06": {"HSE06": 2.96, "HISS": 3.44, "TASK": 2.79, "r²SCAN": 2.35}, "+2/0": {"HSE06": 2.74, "HISS": 3.22, "TASK": 2.51, "r²SCAN": 2.16}, "+1/0, which are never the lowest together in HSE06": {"HSE06": 2.52, "HISS": 3.01, "TASK": 2.23, "r²SCAN": 1.97}}}, "agreement_of_the_functionals": {"spread_of_the_binding_energy_at_mid-gap": "0.32 eV, or 6% of HSE06's binding energy", "all_give_the_reaction_with_the_elements_one_sign": true}, "bare_at_mid-gap_in_HSE06": [{"charge": "+1", "net_spin_moment_mu_B": 0, "atoms": [{"atom": "Ga189", "bonds_angstrom": {"N205": 1.934, "N168": 1.937, "N170": 1.937}, "bond_angles_degrees": [109.7, 109.8, 113.1], "iao_charge": 0.69, "iao_charge_in_the_clean_stack": 0.85}, {"atom": "Ga185", "bonds_angstrom": {"N201": 1.935, "N165": 1.937, "N174": 1.937}, "bond_angles_degrees": [109.7, 109.7, 113.0], "iao_charge": 0.69, "iao_charge_in_the_clean_stack": 0.85}, {"atom": "Ga181", "bonds_angstrom": {"N197": 1.934, "N169": 1.936, "N176": 1.936}, "bond_angles_degrees": [109.8, 109.8, 113.2], "iao_charge": 0.69, "iao_charge_in_the_clean_stack": 0.85}, {"atom": "Ga145", "bonds_angstrom": {"N141": 1.921, "N137": 1.921, "N133": 1.922}, "bond_angles_degrees": [111.5, 111.5, 111.5], "iao_charge": 0.71, "iao_charge_in_the_clean_stack": 0.85}], "distances_across_the_defect_angstrom": {"Ga185–Ga145": 3.21, "Ga189–Ga145": 3.22, "Ga189–Ga185": 3.22, "Ga185–Ga181": 3.22, "Ga181–Ga145": 3.22, "Ga189–Ga181": 3.22}, "largest_move_of_a_host_atom_angstrom": {"within 5 Å": 0.03, "beyond": 0.01}, "localised_orbitals": [{"eV": -0.18, "spin": "both", "filling": 1.0, "share_on_the_near_atoms": 0.71, "largest_shares": {"Ga185": 0.1, "Ga181": 0.1, "Ga189": 0.1, "Ga145": 0.09}}, {"eV": 3.6, "spin": "both", "filling": 0.0, "share_on_the_near_atoms": 0.49, "largest_shares": {"Ga181": 0.15, "Ga185": 0.08, "Ga189": 0.04, "Ga145": 0.04}}, {"eV": 3.69, "spin": "both", "filling": 0.0, "share_on_the_near_atoms": 0.69, "largest_shares": {"Ga145": 0.22, "Ga185": 0.08, "Ga189": 0.07, "N133": 0.05}}, {"eV": 3.74, "spin": "both", "filling": 0.0, "share_on_the_near_atoms": 0.76, "largest_shares": {"Ga189": 0.22, "Ga185": 0.14, "Ga181": 0.07, "N168": 0.06}}], "included_correction_for_periodic_images_eV": 0.1}], "passivated_in_HSE06": [{"charge": "+2", "net_spin_moment_mu_B": 0, "atoms": [{"atom": "F321", "bonds_angstrom": {"Ga181": 2.194, "Ga185": 2.195, "Ga189": 2.198}, "bond_angles_degrees": [110.2, 110.2, 110.3], "iao_charge": -0.44}], "new_bonds_angstrom": {"Ga181–F321": 2.19, "Ga185–F321": 2.19, "Ga189–F321": 2.2}, "largest_move_of_a_host_atom_angstrom": {"within 5 Å": 0.34, "beyond": 0.03}, "included_correction_for_periodic_images_eV": 0.38, "near_atoms_angstrom": {"F321": [-0.35, -0.72, 0.56], "Ga145": [-0.35, -0.72, -1.75], "Ga181": [1.45, 0.32, 1.26], "N133": [1.25, 0.2, -2.04], "N176": [1.21, 2.05, 0.55], "Ga189": [-2.16, 0.32, 1.26], "Ga160": [1.24, 2.05, -1.42], "N141": [-1.96, 0.2, -2.04], "N168": [-1.91, 2.06, 0.55], "N169": [2.83, -0.76, 0.55], "Ga185": [-0.35, -2.8, 1.26], "Ga152": [-1.95, 2.05, -1.42], "Al180": [-0.35, 2.96, 1.18], "Ga153": [2.85, -0.73, -1.42], "N137": [-0.35, -2.58, -2.04], "N197": [1.21, 0.18, 3.13], "N132": [-0.35, 2.95, -2.04]}}, {"charge": "+1", "net_spin_moment_mu_B": 1, "atoms": [{"atom": "F321", "bonds_angstrom": {"Ga145": 2.042, "Ga185": 2.055, "Ga189": 2.065}, "bond_angles_degrees": [117.1, 120.4, 121.3], "iao_charge": -0.43}, {"atom": "Ga181", "bonds_angstrom": {"N197": 1.949, "N169": 1.958, "N176": 1.959}, "bond_angles_degrees": [111.0, 111.3, 112.6], "iao_charge": 0.62, "iao_charge_in_the_clean_stack": 0.85}], "new_bonds_angstrom": {"Ga145–F321": 2.04, "Ga185–F321": 2.05, "Ga189–F321": 2.06}, "largest_move_of_a_host_atom_angstrom": {"within 5 Å": 0.29, "beyond": 0.04}, "hirshfeld_spins": {"Ga181": 0.33, "F321": 0.09, "N197": 0.07, "N176": 0.06}, "hyperfine_couplings_MHz": [{"atom": "Ga181", "isotope": "Ga-69", "isotropic": 1822.6, "principal_values": [1733.9, 1735.1, 1999.0]}, {"atom": "F321", "isotope": "F-19", "isotropic": 1546.8, "principal_values": [1451.0, 1453.5, 1736.0]}, {"atom": "Ga189", "isotope": "Ga-69", "isotropic": 57.4, "principal_values": [46.9, 48.1, 77.1]}, {"atom": "N197", "isotope": "N-14", "isotropic": 31.0, "principal_values": [27.4, 27.5, 38.1]}], "localised_orbitals": [{"eV": 1.97, "spin": "up", "filling": 1.0, "share_on_the_near_atoms": 0.62, "largest_shares": {"Ga181": 0.31, "F321": 0.13, "N197": 0.08, "N176": 0.07}}, {"eV": 3.34, "spin": "down", "filling": 0.0, "share_on_the_near_atoms": 0.5, "largest_shares": {"Ga181": 0.16, "F321": 0.1, "Ga189": 0.04, "N197": 0.04}}], "included_correction_for_periodic_images_eV": 0.1}, {"charge": "0", "net_spin_moment_mu_B": 0, "atoms": [{"atom": "F321", "bonds_angstrom": {"Ga145": 1.915, "Ga181": 1.935}, "bond_angles_degrees": [141.0], "iao_charge": -0.45}], "new_bonds_angstrom": {"Ga145–F321": 1.92, "Ga181–F321": 1.93, "Ga185–Ga189": 2.76}, "largest_move_of_a_host_atom_angstrom": {"within 5 Å": 0.36, "beyond": 0.06}, "localised_orbitals": [{"eV": 1.52, "spin": "both", "filling": 1.0, "share_on_the_near_atoms": 0.57, "largest_shares": {"Ga185": 0.25, "Ga189": 0.17, "F321": 0.09, "N201": 0.07}}], "included_correction_for_periodic_images_eV": 0.0}], "higher_forms_with_the_passivant": {"charge +1": {"r²SCAN": [{"eV_higher": 0.18, "net_spin_moment_mu_B": 1, "new_bonds_angstrom": {"Ga181–F321": 2.06, "Ga185–F321": 2.06, "Ga189–F321": 2.06}}]}}, "run_times": ["r²SCAN relaxation in our DFT code, 13 runs (319 to 320 atoms): 90 to 402 s each on 16 vCPUs (AMD EPYC, Intel Xeon).", "search of the defect's forms with the learned potential PET-MAD, 6 runs (319 to 321 atoms): 175 to 612 s each on 16 vCPUs (AMD EPYC, Intel Xeon).", "r²SCAN single point with a search for lower states in our DFT code, 6 runs (319 to 320 atoms): 112 to 233 s each on 32 vCPUs (AMD EPYC).", "r²SCAN rough single points on the proposed forms in our DFT code, 16 runs (319 to 321 atoms): 75 to 838 s each on 16 vCPUs (AMD EPYC, Intel Xeon, Intel Xeon 6975P-C, Intel Xeon Platinum 8259CL).", "r²SCAN relaxation in our DFT code, 10 runs (319 atoms): 138 to 357 s each on 32 vCPUs (AMD EPYC).", "relaxations with a learned potential, and not DFT, 24 runs (319 to 321 atoms): 6 to 18 s each on one shared H100.", "HSE06 relaxation in our DFT code, 6 runs (319 to 320 atoms): 226 to 597 s each on 32 vCPUs (AMD EPYC, Intel Xeon).", "HSE06 single point with a search for lower states in our DFT code, 6 runs (319 to 320 atoms): 47 to 61 s each on one H200.", "HSE06 relaxation in our DFT code (319 atoms): 36 s on one H200.", "HISS single point with a search for lower states in our DFT code, 6 runs (319 to 320 atoms): 61 to 87 s each on one H200.", "TASK single point with a search for lower states in our DFT code, 6 runs (319 to 320 atoms): 136 to 503 s each on 32 vCPUs (AMD EPYC, Intel Xeon).", "r²SCAN relaxation in our DFT code, 63 runs (320 to 321 atoms): 10 to 35 s each on one H100.", "r²SCAN single point with a search for lower states in our DFT code, 11 runs (320 to 321 atoms): 15 to 35 s each on one H100.", "HSE06 relaxation in our DFT code, 12 runs (320 to 321 atoms): 18 to 40 s each on one H100.", "HSE06 single point with a search for lower states in our DFT code, 8 runs (320 to 321 atoms): 53 to 128 s each on one H100.", "HISS single point with a search for lower states in our DFT code, 3 runs (320 atoms): 66 to 88 s each on one H100.", "TASK single point with a search for lower states in our DFT code, 3 runs (320 atoms): 15 to 20 s each on one H100."]}